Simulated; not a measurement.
{"formula": "Nd3GaO6", "space_group": "Cmc2_1", "property": "lattice thermal conductivity", "of": {"temperature_K": 300}, "method": {"name": "the phonons' Boltzmann equation with three-phonon, four-phonon and isotope scattering, and wave-like tunnelling between branches, on forces from r²SCAN", "program": "Our DFT code, phono3py 4.13 and FourPhonon 1.3, with our own scripts for the force constants", "known_error": "In our test of r²SCAN near 300 K on 44 crystals that are bonded in three dimensions, it lay typically 13% above single crystals' measured values and 50% above polycrystals', and one in ten was off by a factor of 2."}, "notes": ["The conductivity is a mean over directions, for the perfect lattice as it is at 0 K, whether or not that survives to this temperature.", "The force constants were fitted to the forces in 70 randomly displaced supercells, with Born charges found by perturbation theory in our DFT code with r²SCAN.", "The strongest bonds set the cubic forces' share, which says little of a loosely held atom.", "The carriers' medians are weighted by the heat that each mode carries, and that of the free path needn't be the product of the other two. These medians follow whichever modes still carry the heat, so more scattering can raise them.", "Branches are counted from the lowest at each wavevector.", "The phonons' mesh has 270 wavevectors, and a listed mode's share of the heat is that of all its equivalent wavevectors together. The modes nearest Γ also stand for the longer waves that the mesh misses, so their shares, and those of the lowest frequencies, depend on the mesh.", "Tunnelling between branches is in the conductivity, and is left out of the shares of the heat and of the medians.", "The 4f levels of Nd, which scatter phonons and hold heat in a real crystal, are left out.", "An element's sites are numbered in the order in which the structure lists them.", "Wavevectors q are in the reciprocal axes of the conventional cell.", "Our tests of these vibrations against measurement had no crystal with a partly filled 4f shell in the core.", "The remaining notes are on the crystal's structure and ground state.", "Nd is calculated as trivalent, with its 4f electrons held in the core, so their moment and levels are left out. Its PAW file is pslibrary's, regenerated with an added f projector that was set by agreement with VASP.", "The gap in r²SCAN is usually too narrow, but the 4f levels that are left out, above all Pr's and Tb's, can really lie inside a wide gap, and make the real one narrower still."], "structure": {"cell": {"a": 9.224, "b": 11.56, "c": 5.605}, "sites": [["Nd", "4a", 0, 0.1041, 0], ["Nd", "8b", 0.1927, 0.3938, 0.0438], ["Ga", "4a", 0, 0.3081, 0.5778], ["O", "4a", 0, 0.285, 0.2524], ["O", "4a", 0, 0.4577, 0.7074], ["O", "8b", 0.1537, 0.2398, 0.7441], ["O", "8b", 0.1594, 0.0131, 0.2738]], "relaxed_in": "r²SCAN", "starting_structure": "a measured one from the Crystallography Open Database"}, "values": {"conductivity_W_per_m_K": 4.7, "conductivity_by_axis_W_per_m_K": {"a": 4.4, "b": 3.8, "c": 5.8}, "isotopically_pure_conductivity_W_per_m_K": 4.7, "conductivity_in_100_nm_grains_W_per_m_K": 2.9, "conductivity_by_axis_within_one_100_nm_grain_W_per_m_K": {"a": 2.7, "b": 2.4, "c": 3.5}, "frequency_below_which_heat_is_carried_in_100_nm_grains_cm-1": {"50%": 62, "90%": 182}, "percent_of_heat_by_the_lowest_three_branches_in_100_nm_grains": 65, "lattice_thermal_diffusivity_mm2_per_s": 2.1, "isochoric_heat_capacity_MJ_per_m3_K": 2.25, "heat_carriers": {"median_free_path_nm": 65, "median_speed_km_per_s": 2.7, "median_lifetime_ps": 17, "percent_of_heat_capacity_that_carries_half_the_heat": 0.5}, "frequency_below_which_heat_is_carried_cm-1": {"50%": 49, "90%": 134}, "percent_of_heat_by_frequency_cm-1": {"0 to 50": 52, "50 to 75": 24, "75 to 100": 9, "100 to 125": 4, "125 to 150": 3, "150 to 175": 2, "175 to 200": 1, "200 to 225": 1, "over 225": 4}, "percent_of_heat_by_branch": {"1": 20, "2": 33, "3": 26, "4": 5, "5": 1, "6": 1, "7 to 60": 15}, "modes_that_carry_the_most_heat": [{"branch": 3, "at": "q = (0, 0, 1/9)", "equivalent_wavevectors": 2, "frequency_cm-1": 41, "speed_km_per_s": 6.1, "lifetime_ps": 54, "percent_of_heat": 6.8}, {"branch": 2, "at": "q = (1/5, 0, 1/9)", "equivalent_wavevectors": 4, "frequency_cm-1": 32, "speed_km_per_s": 3.2, "lifetime_ps": 69, "percent_of_heat": 4.7}, {"branch": 3, "at": "q = (1/5, 0, 0)", "equivalent_wavevectors": 2, "frequency_cm-1": 41, "speed_km_per_s": 5.6, "lifetime_ps": 37, "percent_of_heat": 4.5}, {"branch": 2, "at": "q = (1/5, 1/3, 0)", "equivalent_wavevectors": 4, "frequency_cm-1": 37, "speed_km_per_s": 3.0, "lifetime_ps": 50, "percent_of_heat": 3.8}, {"branch": 3, "at": "q = (1/5, 0, 1/9)", "equivalent_wavevectors": 4, "frequency_cm-1": 54, "speed_km_per_s": 5.2, "lifetime_ps": 17, "percent_of_heat": 3.1}, {"branch": 1, "at": "q = (1/5, 1/3, 1/9)", "equivalent_wavevectors": 8, "frequency_cm-1": 40, "speed_km_per_s": 2.8, "lifetime_ps": 26, "percent_of_heat": 2.9}, {"branch": 3, "at": "q = (0, 1/3, 1/9)", "equivalent_wavevectors": 4, "frequency_cm-1": 65, "speed_km_per_s": 5.2, "lifetime_ps": 13, "percent_of_heat": 2.9}, {"branch": 3, "at": "q = (0, 1/3, 0)", "equivalent_wavevectors": 2, "frequency_cm-1": 54, "speed_km_per_s": 5.4, "lifetime_ps": 17, "percent_of_heat": 2.8}], "heat_capacity_weighted_anharmonic_linewidth_percent_of_frequency": 2.1, "cubic_forces_at_classical_thermal_displacements_percent_of_harmonic": 17, "four_phonon_percent_of_heat_carrying_phonons_scattering": 5, "tunnelling_percent_of_conductivity": 8}, "ground_state": {"method": "r²SCAN", "program": "our DFT code", "energy_above_hull_meV_per_atom": 0, "magnetic_order_without_4f_moments": "none"}, "notes_on_the_results": {"notes": ["The conductivity would be 5% higher without four-phonon scattering, and unchanged in the relaxation-time approximation.", "Our own correction for the longest sound waves, which phono3py's mesh samples poorly, gives 17% of the conductivity.", "The grains' walls are taken to scatter every phonon. The conductivity in grains includes 0.35 W/(m K) of tunnelling, which was calculated again with the walls' scattering added to the modes' widths. The values by axis within one grain include tunnelling.", "Tunnelling isn't calculated again for the mean values without four-phonon scattering and with one isotope of each element, but is held at 0.35 W/(m K).", "By the fitted force constants, the lowest optical mode at Γ is 70 cm⁻¹, with 80% of its kinetic energy on Nd (61% on Nd2 and 19% on Nd1) and 13% on Ga; and the lowest mode of the waves that double the cell, at q = (1/2, 1/2, 0), is 58 cm⁻¹, with 81% of its kinetic energy on Nd (47% on Nd2 and 35% on Nd1) and 11% on O. A mode can be low because its atoms are heavy, so these shares needn't show which atom is held most loosely.", "A separate calculation of its harmonic spectrum, by frozen waves, found no imaginary mode at its own wavevectors."]}, "run_times": {"this_property": ["Drawing of randomly displaced supercells: 3 s on 4 vCPUs (AMD EPYC).", "Our DFT code, r²SCAN single point, 57 runs: from 14 s (60 atoms, 4 k-points) to 3.5 min (100 atoms, 4 k-points) on 4 vCPUs, summing to 49 min.", "Our DFT code, r²SCAN single point, 3 runs (100 atoms, 6 k-points): 3 to 4 s each on one H100 GPU, summing to 10 s.", "Our DFT code, r²SCAN single point, 14 runs: from 9 s (60 atoms, 2×2×2 k-mesh) to 27 s (100 atoms, 4 k-points) on 16 vCPUs, summing to 3.6 min.", "Our DFT code, r²SCAN DFPT permittivity and Born charges with their ground state (20 atoms, 36 k-points, 96-point k-mesh for the field's response in a reduced basis): 4.3 min on 4 vCPUs (AMD EPYC 9R45).", "phono3py and FourPhonon, phonon Boltzmann transport with three-phonon scattering and randomly sampled four-phonon processes, after a fit of force constants to given forces (20 atoms, 270 three-phonon q-points): 4.9 min on 16 vCPUs (AMD EPYC).", "Together these used 5.8 vCPU-hours and 10 s of an H100."]}}